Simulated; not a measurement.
{"formula": "Ba3NI3", "space_group": "C2/m", "property": "relaxed structure and formation energy", "method": {"name": "r²SCAN+rVV10", "program": "our DFT code"}, "notes": ["A learned potential took the relaxation's first steps, and DFT finished it. No distortion of lower symmetry was looked for, except any that an order of spins or orbitals brings, so the crystal may be unstable against one.", "The values with spin–orbit coupling rest on a further run, with no atom moved. All the others leave it out. In our tests on six compounds, our DFT code and VASP differed by 0.01 eV per atom on average in the coupling's effect on the formation energy.", "The hull is built from a list of measured and predicted phases of these elements, in the same method. Most of those were relaxed by a learned potential and then loosely by DFT, which in a few left the potential's cell as it was.", "A label such as Ba1 counts that element's sites, in the structure's order.", "The formation energy is relative to bcc Ba, N₂ molecules and solid I₂.", "Our list of phases has no other structure of this formula, so none was compared.", "The gap in r²SCAN+rVV10 is typically 20 to 30% too narrow, by our tests."], "structure": {"cell": {"a": 9.543, "b": 14.145, "c": 8.577, "beta": 103.51}, "sites": [["Ba", "4i", 0.1024, 0, 0.3455], ["Ba", "8j", 0.2136, 0.3609, 0.2244], ["N", "4i", 0.1661, 0, 0.6529], ["I", "4g", 0, 0.1662, 0], ["I", "4h", 0, 0.2619, 0.5], ["I", "4i", 0.3879, 0, 0.1542]], "relaxed_in": "r²SCAN+rVV10", "before_relaxation": {"source": "a calculated one from the Open Quantum Materials Database", "space_group": "C2/m", "cell": {"a": 9.671, "b": 14.711, "c": 8.599, "beta": 103.3}, "sites": [["Ba", "4i", 0.0976, 0, 0.339], ["Ba", "8j", 0.211, 0.3634, 0.2275], ["N", "4i", 0.1675, 0, 0.6489], ["I", "4g", 0, 0.1704, 0], ["I", "4h", 0, 0.2583, 0.5], ["I", "4i", 0.3871, 0, 0.1531]]}}, "values": {"formation_energy_eV_per_atom": -1.707, "energy_above_hull_meV_per_atom": 0, "cohesive_energy_eV_per_atom": 3.97, "band_gap_eV": 2.15, "gap_is_direct": false, "least_direct_gap_eV": 2.27, "density_g_per_cm3": 4.76, "volume_Å3_per_atom": 40.2, "magnetic_order": "none", "formation_energy_with_spin_orbit_eV_per_atom": -1.696, "band_gap_with_spin_orbit_eV": 2.14, "least_direct_gap_with_spin_orbit_eV": 2.24, "dimensions_of_bonding": 3, "is_polar": false, "nearest_neighbours_Å": {"Ba–N": 2.4, "Ba–I": 3.49}, "neighbours": {"Ba1": "2 N at 2.56 and 2.57 Å (90° apart), 5 I (1 at 3.49, 2 at 3.73 and 2 at 4.13 Å) and 5 Ba (1 at 3.64, 2 at 4.11 and 2 at 4.19 Å)", "Ba2": "1 N at 2.40 Å and 6 I at 3.61 to 3.74 Å", "N": "4 Ba (2 at 2.40, 1 at 2.56 and 1 at 2.57 Å)", "I1": "6 Ba (2 at 3.69, 2 at 3.71 and 2 at 3.73 Å)", "I2": "6 Ba (2 at 3.61, 2 at 3.74 and 2 at 4.13 Å)", "I3": "5 Ba (1 at 3.49, 2 at 3.61 and 2 at 3.73 Å)"}, "lowest_mixture_of_other_formulas": [{"formula": "Ba2NI", "space_group": "R-3m", "share_of_atoms": 0.571, "formation_energy_eV_per_atom": -1.312, "structure_is_by_analogy": true}, {"formula": "BaI2", "space_group": "Pnma", "share_of_atoms": 0.429, "formation_energy_eV_per_atom": -2.096, "structure_is_from": "the Materials Project"}], "energy_above_that_mixture_meV_per_atom": -60}, "notes_on_the_results": {"notes": ["Through its 2 N and 5 I, Ba1 shares faces with 3 Ba, edges with 7 Ba, and corners with 6 Ba. Through its 1 N and 6 I, Ba2 shares faces with 3 Ba, edges with 8 Ba, and corners with 6 Ba.", "The relaxed crystal is itself among the listed phases, one from OQMD.", "No moments survive from a start with parallel spins.", "The band gap is indirect, from the zone-boundary point k = (0, 1, 0.5) to Γ. The least direct gap lies at Γ. Here k is in the reciprocal axes of the conventional cell."], "on_the_method": {"known_error": "On compounds with a large volume per atom in our tests, it missed measured formation enthalpies by 0.06 eV per atom and volumes by 1.7% on average. Its competing phases and elements may have used any of our builds. Put on one zero, their energies agreed within 0.13 meV per atom in nine of ten, but about one magnetic run in fifty ended in another state."}}, "run_times": {"relaxation_and_ground_state": ["The learned potential PET-MAD, first guess at the structure, which DFT may not use (14 atoms): 13 s on 4 vCPUs (Intel Xeon).", "Our DFT code, r²SCAN+rVV10 single point, 2 runs (14 atoms): 10 s (12 k-points) and 22 s (16 k-points, spin-polarised) on 4 vCPUs (Intel Xeon).", "Our DFT code, r²SCAN+rVV10 relaxation, 2 runs (14 atoms): 10 s (16 k-points, 6 steps) and 16 s (84 k-points, 2 steps) on 16 vCPUs (AMD EPYC).", "Our DFT code, r²SCAN+rVV10 single point with band energies, 2 runs (14 atoms, 16 k-points): 6 s (bands at 20 k-points) and 11 s (bands at 52 k-points) on 16 vCPUs (AMD EPYC).", "Our DFT code, r²SCAN+rVV10+SOC single point with band energies (14 atoms, 12 k-points, bands at 10 k-points): 17 s on 16 vCPUs (Intel Xeon).", "Together these used 19 vCPU-minutes."]}}